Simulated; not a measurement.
{"formula": "Ba2ZnO3", "space_group": "C2/c", "property": "surface energy and band edges", "of": {"face": "(1 0 -1)", "termination": "BaZn, with BaO2 at 0.42 Å beneath it as cut"}, "method": {"name": "r²SCAN on a slab, with HSE06 for the band edges that are marked so", "program": "dft", "known_error": "In our tests on ten faces, ionisation energies were on average 0.4 eV off in HSE06 and 0.8 in r²SCAN, and up to 1.1 and 1.7 too low (MgO), and seven faces' affinities 0.3 and 0.4 eV off on average, and up to 0.9 and 1.2; the surface energy is untested."}, "notes": ["The band edges are the crystal's own, and leave out the face's states in the gap.", "The cut breaks 15.6 Ba–O (2.65 to 3.28 Å) and 2.6 Zn–O (1.97 Å) bonds per nm², for the two new faces together.", "The slab is bare and stoichiometric. A learned potential (PET-OMat) chose its cut and starting positions, from which r²SCAN relaxed it, with its middle held. A reconstruction may have been missed.", "The remaining notes are on the crystal's structure and ground state.", "The gap in r²SCAN is typically 20 to 30% too narrow, by our tests."], "structure": {"cell": {"a": 5.85, "b": 11.374, "c": 12.583, "beta": 93.3}, "sites": [["Ba", "8f", 0.2336, 0.2051, 0.3474], ["Ba", "8f", 0.2409, 0.1037, 0.925], ["Zn", "8f", 0.2294, 0.4983, 0.8362], ["O", "4e", 0, 0.0031, 0.25], ["O", "4e", 0, 0.4063, 0.25], ["O", "8f", 0.1817, 0.3297, 0.8669], ["O", "8f", 0.2271, 0.0985, 0.5352]], "relaxed_in": "r²SCAN", "starting_structure": "a measured one from the Crystallography Open Database", "slab": {"atoms": 144, "thickness_A": 16.2, "surface_cell": {"a": 11.37, "b": 13.57, "gamma": 90.0}}}, "values": {"surface_energy_J_per_m2": 0.63, "ionisation_energy_eV": 3.53, "electron_affinity_eV": 0.09, "ionisation_energy_hse06_eV": 4.21, "electron_affinity_hse06_eV": -0.21, "gap_at_face_eV": 2.74, "empty_surface_states_below_conduction_bottom_eV": 0.7, "tensile_surface_stress_averaged_over_directions_N_per_m": 0.6, "outer_atoms_move_out_from_slab_middle_A": {"Ba": -0.29, "Zn": -0.37}}, "ground_state": {"method": "r²SCAN", "program": "dft", "energy_above_hull_meV_per_atom": 0, "magnetic_order": "none"}, "run_times": {"this_property": ["The learned potential PET-OMat, first guess at the structure, which DFT may not use (24 atoms): 11 s on 4 vCPUs (AMD EPYC).", "The learned potential PET-OMat, screening and relaxations of candidate slabs, 3 runs (at most 128 atoms): from 58 s (1 face) to 12 min (18 faces) on 16 vCPUs (AMD EPYC), summing to 16 min.", "r²SCAN relaxation in a fixed cell, 8 runs (cell with vacuum): from 48 s (48 atoms, 9 k-points, 4 steps) to 43 min (144 atoms, 4 k-points, 6 steps) on 16 vCPUs, summing to 73 min.", "r²SCAN single point, 10 runs: from 10 s (24 atoms, 36 k-points) to 5.8 min (144 atoms, 4 k-points, cell with vacuum) on 16 vCPUs, summing to 13 min.", "r²SCAN single point, 5 runs: from 11 s (24 atoms, 6 k-points, cell with vacuum) to 40 s (48 atoms, 3 k-points, cell with vacuum) on 4 vCPUs, summing to 2.2 min.", "r²SCAN single point with band energies, 4 runs (cell with vacuum): from 50 s (48 atoms, 16 k-points, bands at 29 k-points) to 7.6 min (144 atoms, 4 k-points, bands at 12 k-points) on 16 vCPUs, summing to 16 min.", "r²SCAN single point with band energies, 2 runs (24 atoms, bands at 1 k-point): 23 s (20 k-points) and 31 s (24 k-points) on 4 vCPUs (AMD EPYC).", "HSE06 single point with band energies (24 atoms, 20 k-points, bands at 1 k-point): 92 s on 16 vCPUs (AMD EPYC).", "HSE06 single point (96 atoms, 2 k-points, cell with vacuum): 53 min on 32 vCPUs (Intel Xeon).", "HSE06 single point, 3 runs (cell with vacuum): from 2.6 min (24 atoms, 6 k-points) to 10 min (48 atoms, 3 k-points) on 16 vCPUs, summing to 17 min.", "Together these used 65 vCPU-hours.", "These runs were for 4 cuts of its faces together."]}}